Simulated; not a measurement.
{"formula": "Na3SbO3", "space_group": "I-43m", "property": "point defect", "of": {"defect": "Ce on Na's site"}, "method": {"name": "HSE06 supercell at one k-point, with the atoms held where r²SCAN left them after a search in PBEsol, and corrected for its size", "program": "VASP 6.6.1, with our DFT code for the band gap and the permittivities, and pydefect 0.10.1 for the correction", "known_error": "Levels of a 4f shell weren't checked against measurement, but in r²SCAN Eu's lay 1.1 and 2.9 eV nearer the valence band, in two crystals, than an empirical model of spectra puts them."}, "notes": ["Only the nearest neighbours are listed, so longer bonds may be left out.", "The remaining notes are on the crystal's structure and ground state.", "The gap in r²SCAN is typically 20 to 30% too narrow, by our tests."], "caution": "Some of these results are doubtful; see the notes after them.", "values": {"host_band_gap_eV": 4.08, "stable_charges": [2, 0, -1, -2], "further_charges_may_be_stable": true, "transition_levels": [{"charges": "+2/0", "above_valence_band_eV": 2.36, "below_conduction_band_eV": 1.73}, {"charges": "0/-1", "above_valence_band_eV": 3.55, "below_conduction_band_eV": 0.53}, {"charges": "-1/-2", "above_valence_band_eV": 3.79, "below_conduction_band_eV": 0.3}]}, "structure": {"cell": {"a": 9.465}, "sites": [["Na", "24g", 0.1216, 0.1216, 0.3972], ["Sb", "8c", 0.3547, 0.3547, 0.3547], ["O", "24g", 0.1304, 0.1304, 0.6486]], "relaxed_in": "r²SCAN", "starting_structure": "a calculated one from the Materials Project"}, "ground_state": {"method": "r²SCAN", "program": "our DFT code", "energy_above_hull_meV_per_atom": 0, "magnetic_order": "none"}, "notes_on_the_results": {"notes": ["Charges from +3 to −3 were calculated, in a supercell of 56 atoms whose images lie 9.5 Å apart. There, at one mean-value k-point, away from Γ, VASP relaxed 33 defect structures with PBEsol, and then, with r²SCAN, the best at each charge that the defect held. A relaxation stops, often at its first step in the second functional, once it is predicted to gain under 4 meV more in the first or 8 meV in the second, and that gain is counted. One that runs out of steps may have up to 50 meV left. The size correction (after Kumagai and Oba) uses a static permittivity of 6.5.", "VASP then ran HSE06 on seven of the defect's structures and on the perfect cell, with the atoms held. Those are the states that were stable in r²SCAN or might become so, with any other spin that lay lowest in PBEsol but that neither of the two could hold, and the hybrid hasn't tested any other charge. The valence-band top is the perfect cell's highest level, moved by r²SCAN's step from its k-point to the true top, and the gap of 4.1 eV is HSE06's by our DFT code. These values leave out spin–orbit coupling, which narrows the ground state's gap by 0.05 eV.", "As the Fermi level rises through the gap, the defect's charge goes from +2 to 0, then −1, then −2. (+2/0) lies 2.36 eV above the valence-band top and 1.73 eV below the conduction-band bottom. It takes more than one electron at once, but there the charge +1 lies 0.01 eV higher, so near that a negative U isn't shown. (0/−1) lies 3.55 eV above the valence-band top and 0.53 eV below the conduction-band bottom. (−1/−2) lies 3.79 eV above the valence-band top and 0.30 eV below the conduction-band bottom.", "Counting from the valence-band top, the study from r²SCAN's energies, in the same gap, has (+3/+2) at 0.29 eV; (+2/+1) at 2.08 eV; (+1/0) at 2.35 eV; (0/−1) at 3.03 eV; (−1/−2) at 3.90 eV.", "At a charge of +2, with one unpaired electron and 98% of the atoms' spin on one Ce, it has 5 O at 2.25 to 2.34 Å, where Na had 5 O at 2.38 to 2.43 Å. At a charge of 0, with one unpaired electron and 96% of the atoms' spin on one Ce, it has 5 O at 2.05 to 2.46 Å, where Na had 5 O at 2.38 to 2.43 Å, and lies 0.3 Å off the site, and one Sb atom has moved 0.7 Å towards the defect's site. At a charge of −1, it has 5 O at 2.02 to 2.59 Å, where Na had 5 O at 2.38 to 2.43 Å, and lies 0.5 Å off the site, and 2 Sb atoms have moved 0.7 to 0.8 Å off their sites. At a charge of −2, with one unpaired electron and 96% of the atoms' spin on one Ce, it has 4 O at 2.08 to 2.52 Å, where Na had 5 O at 2.38 to 2.43 Å (of which 1 O is now 2.66 Å away), and lies 0.5 Å off the site, and 2 Sb atoms have moved 0.7 to 0.9 Å off their sites.", "At a charge of −1, HSE06 leaves a force of 1.2 eV/Å, net of any in the perfect cell, on an atom, so that state might gain up to some tenths of an eV by relaxing.", "Where Ce has a partly filled d or f shell, its levels are less sure, since its structures and spins come from semilocal functionals, and a hybrid too can misplace such a shell. Spin–orbit coupling is left out, though it is strong in the f shell of Ce. That near the conduction-band bottom, and at so high a charge, (−1/−2) may not lie in the gap at all, given the error of the correction for the cell's size.", "In r²SCAN another spin lay about as low at a charge of +1. The hybrid may not have been run with that spin, so such a charge may be more stable than it seems here.", "In the study in r²SCAN, the last electron at a charge of −2 is bound hardly more deeply, if at all, than one that traps itself in the perfect crystal, which gains perhaps 0.51 eV with its self-interaction avoided. So it may belong or pass to the host, and that charge may not be stable. HSE06 often makes so wide a gap too narrow, by a few tenths of an eV or, in the widest, by over 2 eV, so levels may lie further from one edge or both than is given, and one just inside the true gap may be missed."]}, "run_times": {"this_property": ["Our DFT code, HSE06 single point with band energies (28 atoms, 3×3×3 k-mesh, bands at 2 k-points): 69 s on 16 vCPUs (AMD EPYC).", "Our DFT code, r²SCAN single point with band energies (28 atoms, 4×4×4 k-mesh, bands at 4 k-points): 17 s on 4 vCPUs (AMD EPYC).", "Our DFT code, r²SCAN DFPT Γ-point phonons, permittivity and Born charges with their ground state (28 atoms, 3×3×3 k-mesh, further k-points of its own for the field's response): 50 s on 16 vCPUs (AMD EPYC).", "pydefect, finite-size charge corrections, 43 runs: 2 to 4 s each on 4 vCPUs, summing to 1.8 min.", "Its runs, timed or not, include those on the perfect crystal, and the semilocal search for the defect's structures."]}}